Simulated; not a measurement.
{"formula": "AgTaMoO6", "space_group": "P-31c", "property": "band gap", "method": {"name": "HSE06, without phonons or spin–orbit coupling, but for the values that name the coupling", "program": "dft", "known_error": "In our tests on 25 oxides of early transition metals to which it gave 2 to 4 eV, HSE06 missed the measured gap, mostly an edge of absorption, by 0.4 eV on average, and was usually too wide."}, "notes": ["HSE06's band edges were sought on its k-mesh, at points where the ground state's bands lie at or near their edges, and where its own levels pointed to a narrower gap. So a place that symmetry doesn't fix is usually taken from those bands, and is only rough.", "The change that spin–orbit coupling makes to the gap is from HSE06 made self-consistent with it.", "Coordinates of k are in the reciprocal axes of the conventional cell."], "values": {"band_gap_eV": 2.08, "gap_type": "indirect", "valence_top_at": "M", "conduction_bottom_at": "near k = (0.33, 0.33, 0.48)", "least_direct_gap_eV": 2.26, "least_direct_gap_at": "near k = (0.37, 0.25, 0.27)", "band_gap_with_spin_orbit_eV": 2.05, "least_direct_gap_with_spin_orbit_eV": 2.23}, "structure": {"cell": {"a": 5.22, "c": 9.904}, "sites": [["Ag", "2b", 0, 0, 0], ["Ta", "2c", "1/3", "2/3", 0.25], ["Mo", "2d", "2/3", "1/3", 0.25], ["O", "12i", 0.0088, 0.3844, 0.6415]], "relaxed_in": "r²SCAN", "starting_structure": "a calculated one from the Alexandria database"}, "ground_state": {"method": "r²SCAN", "program": "dft", "energy_above_hull_meV_per_atom": 95, "band_gap_eV": 1.17, "band_gap_with_spin_orbit_eV": 1.15, "magnetic_order": "none"}, "run_times": {"this_property": ["HSE06 single point with band energies, 2 runs (18 atoms): 20 s (32 k-points, bands at 2 k-points) and 36 s (75 k-points, bands at 5 k-points) on 16 vCPUs (AMD EPYC).", "HSE06+SOC single point with band energies (18 atoms, 32 k-points, bands at 2 k-points): 2.6 min on 32 vCPUs (AMD EPYC).", "Together these used 99 vCPU-minutes."]}}